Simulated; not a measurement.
{"what": "The least recoil energy that knocks I off a surface, as in sputtering and in the ion step of plasma atomic layer etching", "surface": "Si(111), with one H on each top Si atom, then modified (H replaced by I: 3 in the cell, or 2.6 per nm²)", "kick": "It's given to the I atom, along the outward normal.", "series": "Other records change the material, its ending, the modifier, its coverage, the kicked atoms or the angle.", "method": "Born–Oppenheimer molecular dynamics in plane-wave PAW DFT, with r²SCAN in VASP, a cutoff of 400 eV and no dipole correction. It has a shifted 2×2 mesh, Gaussian smearing of 0.08 eV, whose free energy it follows, and the PAW files H, I and Si.", "search": "The kicked atoms are given one common velocity, and the rest start still, at 0 K. Velocity Verlet moves them on VASP's forces, with no thermostat and a time step that keeps each move under about 0.1 Å. As bonds stretch, the electrons are solved again from spin-polarised starts, and a lower state is taken. A trial near the threshold then goes back to about where that state became the lower. The energy that it still gains is added to the outward motion of the kicked atoms and their ligands. A trial ends once the leading atom has turned back, or has come clear, with whatever it carries, by 2.5 Å more than the covalent radii's sum and at least 4 Å, or by 0.8 Å less once it's over the whole slab and pulled by under 0.2 eV/Å. One that does neither in 1.6 ps or 700 steps, or that nears the slab's next image, counts as not leaving. One that is clear counts as leaving if it has energy to spare. That is its kinetic energy along the normal, less the binding that remains and the numerical drift of the total energy, of which a hot molecule, or one with atoms that weren't kicked, is charged only its rise's share. The binding comes from the slab and the fragment calculated apart, each neutral and as it stands. Kicks are tried until one that takes it off and one that doesn't lie within 6%. That assumes that a stronger kick never does less, which can fail where the atom runs into others or can take them with it. Where that seemed likely, a weaker kick was tried too.", "limits": "This is one site and one direction, and counts only the first flight. What leaves is taken to be neutral, and the electrons stay in their lowest state that was found. Their total spin is free to change, which a real flight may be too quick for, and would then cost more. There are no vibrations, which would spread the threshold, and no spin–orbit coupling, which would lower it for a heavy open-shell atom. It isn't the ion energy at which sputtering begins, since an ion passes on only part of its energy, and that has to be turned outwards.", "check_against_measurements": "Three thresholds in r²SCAN were checked against electron-beam damage. A threshold's largest part is the energy to free an atom, which was checked by 24 elements' cohesive energies, without zero-point or spin–orbit terms. In r²SCAN those are a mean of 0.36 eV (6%) off, and the differences between elements 0.51 eV (25%), of which 94% have the right sign. The three thresholds meet the marks that were set beforehand, but those differences miss theirs, of 20%, so a comparison between elemental solids is rough. Its bonds to other elements weren't checked.", "slab": "H₁₅I₃Si₅₄, over 115 Å². The slab was cut from the bulk crystal, with 3 bilayers and an H-capped back. The lowest bilayer and its H are held. The modified layer is the lowest, in r²SCAN+rVV10 in our DFT code, of those that learned potentials proposed after 7,043 trial structures. A plasma leaves a layer that is less ordered, and often thicker. Its lattice is r²SCAN+rVV10's, from our DFT code. Its free atoms were relaxed in r²SCAN in VASP, to a largest force of 0.04 eV/Å.", "threshold_in_r²SCAN": {"eV": 4.13, "between_eV": [4.064, 4.287], "found": "where the spare energy vanishes, by interpolation", "the_I_leaves_just_above_it_as": "I", "ratio_to_the_frozen_removal_energy": 1.34}, "the_kicked_atoms": {"about": "In r²SCAN, before the kick. Bonds are judged by distance, up to 1.25 times the covalent radii's sum, but none is counted between a compound's cations, and only one for an H on a non-metal. Bader's charges scatter by about 0.1 e between like atoms, and divide a bond between the host's own atoms unreliably.", "kicked_mass_Da": 126.9, "depth_of_the_I_under_the_highest_atom_Å": 0.0, "bonds_to_the_rest_Å": {"I–Si": [2.48]}, "Bader_charges_e": {"the_kicked_I": -0.52, "mean_of_the_atoms_that_hold_it": {"Si": 0.26}}, "the_slab's_gap_on_these_k_points_eV": 1.46}, "frozen_removal_energy": {"about": "The energy to take the kicked atoms far away with every atom frozen, theirs and the slab's, as single points on the r²SCAN structure. The slab and the free atoms are each neutral, and each the lowest that a few starting spins led to. The other methods start from r²SCAN's electronic states, and only rVV10 has long-range dispersion. Nothing relaxes, so it's more than a desorption energy.", "eV": {"r²SCAN": 3.09, "r²SCAN+rVV10": 3.27, "PBEsol": 3.33, "RPBE": 2.76, "HSE06": 3.07}, "the_methods": "agree that it costs energy", "spread_eV": 0.56, "spread_%_of_r²SCAN's": 18.2, "moments_in_r²SCAN_μB": {"free I": 1, "the slab that is left": 1.0}}, "trials_in_r²SCAN": [{"kick_eV": 4.064, "outcome": "I comes clear, but would fall back", "after_fs": 181, "steps_calculated": 83, "highest_rise_Å": 2.51, "kinetic_energy_along_the_normal_eV": 0.31, "binding_that_remains_eV": 0.35, "spare_eV": -0.08, "gained_by_changes_of_spin_state_eV": 0.02, "drift_of_the_total_energy_%_of_the_kick": 1.0}, {"kick_eV": 4.287, "outcome": "I leaves", "after_fs": 170, "steps_calculated": 78, "highest_rise_Å": 2.61, "kinetic_energy_along_the_normal_eV": 0.53, "binding_that_remains_eV": 0.3, "spare_eV": 0.19, "gained_by_changes_of_spin_state_eV": 0.02, "drift_of_the_total_energy_%_of_the_kick": 1.0}, {"kick_eV": 4.626, "outcome": "I leaves", "after_fs": 157, "steps_calculated": 72, "highest_rise_Å": 2.71, "kinetic_energy_along_the_normal_eV": 0.89, "binding_that_remains_eV": 0.25, "spare_eV": 0.61, "gained_by_changes_of_spin_state_eV": 0.02, "drift_of_the_total_energy_%_of_the_kick": 0.7}], "the_slowest_flight_that_left": {"about": "In r²SCAN, after the kick of 4.287 eV. The rise, the kinetic energy and the pull are along the normal, for the centre of mass of the kicked atoms with any ligands that hung on them, less any that have broken away. Their moment is that within the PAW spheres, which hold only part of it.", "columns": ["fs", "rise_Å", "kinetic_energy_eV", "the_cell's_potential_energy_eV", "pull_back_eV_per_Å", "moment_μB"], "rows": [[20.59, 0.51, 3.6, 0.62, 1.98, 0.0], [44.79, 1.03, 2.54, 1.5, 2.02, 0.0], [73.39, 1.53, 1.58, 2.47, 1.78, 0.0], [108.59, 2.0, 0.86, 3.31, 1.23, 0.0], [159.19, 2.51, 0.56, 3.3, 0.32, 0.41]], "hardest_pull_eV_per_Å": 2.05, "at_a_rise_of_Å": 0.85, "as_I_comes_clear": {"angle_from_the_normal_deg": 0, "kinetic_energy_of_its_sideways_motion_eV": 0.0, "kinetic_energy_of_the_slab_eV": 0.56, "largest_move_of_an_atom_of_the_slab_Å": 0.26}}, "least_energy_of_a_particle_that_could_give_the_kick": {"about": "By the kinematics of one elastic head-on collision, from the r²SCAN threshold. They hold only for one direct hit from behind the atom, as by an electron that has crossed a thin foil, and aren't thresholds for a plasma's ions.", "an_ion_eV": {"He": 34.9, "Ne": 8.73, "Ar": 5.67, "Kr": 4.31, "Xe": 4.13}, "an_electron_keV": 200.0}, "tests_of_the_method": {"The frozen removal energy in r²SCAN on a Γ-centred 3×3 mesh": {"eV": 3.09, "difference_eV": 0.0, "difference_%": 0.0}}, "structure": {"about": "In Å, with atoms counted from 0.", "cell": [[11.531, 0.0, 0.0], [-5.766, 9.986, 0.0], [0.0, 0.0, 25.0]], "symbols": ["Si", "Si", "Si", "Si", "Si", "Si", "Si", "Si", "Si", "Si", "Si", "Si", "Si", "Si", "Si", "Si", "Si", "Si", "H", "H", "H", "H", "H", "H", "H", "H", "H", "Si", "Si", "Si", "Si", "Si", "Si", "Si", "Si", "Si", "Si", "Si", "Si", "Si", "Si", "Si", "Si", "Si", "Si", "Si", "Si", "Si", "Si", "Si", "Si", "Si", "Si", "Si", "Si", "Si", "Si", "Si", "Si", "Si", "Si", "Si", "Si", "H", "H", "I", "I", "H", "H", "H", "H", "I"], "positions": [[1.922, 7.767, 3.496], [5.766, 1.11, 3.496], [3.844, 4.438, 3.496], [5.766, 7.767, 3.496], [9.609, 1.11, 3.496], [7.687, 4.438, 3.496], [-1.922, 7.767, 3.496], [1.922, 1.11, 3.496], [0.0, 4.438, 3.496], [0.0, 6.658, 4.28], [3.844, 0.0, 4.28], [1.922, 3.329, 4.28], [3.844, 6.658, 4.28], [7.687, 0.0, 4.28], [5.766, 3.329, 4.28], [-3.844, 6.658, 4.28], [0.0, 0.0, 4.28], [-1.922, 3.329, 4.28], [1.922, 7.767, 2.0], [5.766, 1.11, 2.0], [3.844, 4.438, 2.0], [5.766, 7.767, 2.0], [9.609, 1.11, 2.0], [7.687, 4.438, 2.0], [-1.922, 7.767, 2.0], [1.922, 1.11, 2.0], [0.0, 4.438, 2.0], [3.844, 6.659, 6.628], [7.685, 0.002, 6.628], [5.765, 3.328, 6.629], [-3.846, 6.659, 6.628], [-5.766, 9.986, 6.628], [-1.921, 3.331, 6.628], [-0.001, 6.657, 6.629], [3.844, 0.002, 6.629], [1.92, 3.331, 6.628], [1.924, 5.549, 7.415], [0.0, 8.876, 7.415], [3.841, 2.221, 7.415], [5.765, 5.547, 7.414], [3.841, 8.879, 7.415], [7.69, 2.221, 7.414], [-1.925, 5.549, 7.415], [-3.842, 8.879, 7.415], [0.0, 2.218, 7.415], [5.764, 5.535, 9.769], [3.83, 8.886, 9.769], [7.699, 2.228, 9.769], [-1.936, 5.557, 9.77], [-3.832, 8.886, 9.769], [-0.001, 2.206, 9.769], [1.934, 5.557, 9.77], [-0.001, 8.864, 9.77], [3.83, 2.228, 9.77], [3.843, 4.44, 10.555], [1.921, 7.768, 10.554], [5.765, 1.111, 10.481], [7.687, 4.44, 10.555], [5.765, 7.768, 10.482], [9.609, 1.111, 10.554], [0.0, 4.44, 10.482], [-1.922, 7.769, 10.555], [1.922, 1.111, 10.554], [7.687, 4.44, 12.044], [1.921, 1.111, 12.043], [0.0, 4.44, 12.964], [5.765, 1.111, 12.962], [9.608, 1.112, 12.043], [3.843, 4.44, 12.044], [1.921, 7.769, 12.044], [-1.922, 7.769, 12.044], [5.765, 7.769, 12.962]], "held_atoms": [0, 1, 2, 3, 4, 5, 6, 7, 8, 9, 10, 11, 12, 13, 14, 15, 16, 17, 18, 19, 20, 21, 22, 23, 24, 25, 26], "kicked_atoms": [65], "direction_of_the_kick": [0, 0, 1], "moves_of_over_0.2_Å_by_the_end_of_the_trial_at_4.287_eV": {"Si 48": [-0.05, 0.03, 0.25], "Si 50": [0.0, -0.06, 0.25], "Si 51": [0.05, 0.03, 0.25], "H 63": [-0.17, -0.08, 0.14], "H 64": [0.16, -0.11, 0.14], "I 65": [0.0, 0.0, 2.61], "H 67": [-0.15, -0.11, 0.14], "H 68": [0.18, -0.08, 0.14], "H 69": [0.02, 0.19, 0.14], "H 70": [-0.01, 0.19, 0.14]}}, "run_times": ["r²SCAN relaxation in VASP (72 atoms): 270 s on 32 vCPUs (Intel Xeon).", "single point in VASP (r²SCAN), 7 runs (71 to 72 atoms): 57 to 721 s each on 32 vCPUs (AMD EPYC, Intel Xeon).", "single points of a free atom or molecule in VASP, in several spin states (r²SCAN) (1 atoms): 58 s on 16 vCPUs (Intel Xeon).", "a leg of a r²SCAN trajectory in VASP, 4 runs (72 atoms): 429 to 4,616 s each on 32 vCPUs (AMD EPYC, Intel Xeon).", "single points in VASP (r²SCAN, r²SCAN+rVV10, PBEsol, RPBE), 2 runs (71 to 72 atoms): 103 to 238 s each on 32 vCPUs (AMD EPYC, Intel Xeon).", "single points of a free atom or molecule in VASP, in several spin states (r²SCAN, r²SCAN+rVV10, PBEsol, RPBE) (1 atoms): 73 s on 16 vCPUs (AMD EPYC).", "r²SCAN single point in VASP, with Bader's charges by critic2 (72 atoms): 119 s on 32 vCPUs (AMD EPYC).", "single points in VASP (r²SCAN, HSE06), 2 runs (71 to 72 atoms): 652 to 1,110 s each on 32 vCPUs (Intel Xeon).", "single points of a free atom or molecule in VASP, in several spin states (r²SCAN, HSE06) (1 atoms): 51 s on 16 vCPUs (AMD EPYC)."]}